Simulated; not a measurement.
{"formula": "Rb3In3SnO8", "space_group": "R-3m", "property": "refractive index and optical absorption", "method": {"name": "r²SCAN by independent particles, moved to HSE06's gap, without excitons, local fields, phonons or spin–orbit coupling", "program": "dft", "known_error": "In our tests on 54 crystals with direct gaps over 1.2 eV, it missed the refractive index measured below the gap by 3% on average, while Abbe numbers were about a quarter too high, and absorption near the edge was often only half the measured."}, "notes": ["The onsets share the error of HSE06's gap. In our tests on 31 oxides and halides of Zn, Cd, Ga, In, Ge, Sn or Sb, HSE06's gap was nearly always narrower than the measured one, by 0.55 eV on average.", "The remaining notes are on the crystal's structure and ground state.", "The gap in r²SCAN is typically 20 to 30% too narrow, by our tests."], "values": {"refractive_index_at_long_wavelengths": 1.83, "electronic_permittivity": 3.34, "refractive_index_at_589_nm": 1.86, "refractive_index_at_589_nm_by_polarisation": {"across c": 1.89, "along c": 1.81}, "birefringence_at_long_wavelengths": 0.072, "birefringence_at_589_nm": 0.078, "abbe_number": 32, "onset_of_direct_absorption_at_1_per_μm_eV": 4.16, "onset_above_band_gap_eV": 0.44, "onset_of_direct_absorption_at_10_per_μm_eV": 4.8, "direct_absorption_at_589_nm_per_μm": 0, "efficiency_of_an_ideal_solar_cell_0.5_μm_thick_by_direct_absorption_percent": 0.0}, "structure": {"cell": {"a": 6.56, "c": 19.626}, "sites": [["Rb", "9d", 0.5, 0, 0.5], ["In", "9e", 0.5, 0, 0], ["Sn", "3a", 0, 0, 0], ["O", "6c", 0, 0, 0.2773], ["O", "18h", 0.1585, 0.8415, 0.0557]], "relaxed_in": "r²SCAN", "starting_structure": "a guess, made by putting other elements into another crystal's structure, and relaxing or resizing it with learned potentials"}, "ground_state": {"method": "r²SCAN", "program": "dft", "energy_above_hull_meV_per_atom": 1, "magnetic_order": "none"}, "notes_on_the_results": {"notes": ["Every transition is moved up by 0.93 eV, which makes the least direct gap 3.84 eV, as in HSE06. The band gap in HSE06 is 3.72 eV, and without phonons nothing is absorbed between the two.", "The transition across r²SCAN's least direct gap, at Γ, is forbidden or nearly so: its Kane energy 2|p|²/m is under 0.01 eV. The first transition at that point whose mean Kane energy is 1 eV or more lies 0.30 eV higher.", "Direct absorption that is under 1 per μm, but can still matter in a thick piece, begins at the least direct gap of 3.84 eV.", "Some polarisation reaches 1 per μm at 4.14 eV, and at 4.26 eV all of them do, a spread of 0.12 eV. By axis, it is first reached at 4.26 eV across c and 4.14 eV along c.", "Up to 11 eV, the mean ε₂, smoothed by 0.1 eV, has a peak of 4.2 at 9.2 eV."]}, "run_times": {"this_property": ["HSE06 single point with band energies (15 atoms, 50 k-points, bands at 3 k-points): 20 s on 16 vCPUs (AMD EPYC).", "r²SCAN single point with independent-particle optics (15 atoms, 108 k-points, 115 bands, k·p interpolation between the k-points): 35 s on 4 vCPUs (AMD EPYC).", "r²SCAN single point with independent-particle optics (15 atoms, 108 k-points, 1 k-point for the optics, 26 empty bands): 11 s on 4 vCPUs (AMD EPYC).", "Together these used 8.4 vCPU-minutes."]}}